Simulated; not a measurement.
{"formula": "Bi14O20(SeO4)", "space_group": "P1", "property": "spin–orbit splittings at the band edges", "method": {"name": "r²SCAN with spin–orbit coupling", "program": "dft", "known_error": "In our tests on 11 semiconductors with no atom heavier than tellurium, r²SCAN's split-off energies were typically 5% under the measured ones (in Carrier and Wei, arXiv:cond-mat/0403409), while its gaps are usually too narrow, and its spin splittings have had only one test against measurement (Sakano et al., arXiv:1205.3005)."}, "notes": ["The bands, and so the gap, were made self-consistent with spin–orbit coupling, with no atom moved.", "Coordinates of k are in the reciprocal axes of the conventional cell.", "The remaining notes are on the crystal's structure and ground state.", "With spin–orbit coupling a gap in r²SCAN is usually too narrow, so it needn't be nearer the real one than the gap without."], "caution": "The crystal's structure or ground state is in some doubt; see the notes after the results.", "structure": {"cell": {"a": 8.755, "b": 8.754, "c": 10.58, "alpha": 65.84, "beta": 65.64, "gamma": 89.68}, "sites": [["Bi", "1a", 0, 0, 0], ["Bi", "1a", 0.0261, 0.4923, 0.6618], ["Bi", "1a", 0.1148, 0.9327, 0.3511], ["Bi", "1a", 0.195, 0.4067, 0.9978], ["Bi", "1a", 0.2485, 0.8349, 0.6611], ["Bi", "1a", 0.3363, 0.3382, 0.3228], ["Bi", "1a", 0.4034, 0.8052, 0.0038], ["Bi", "1a", 0.5328, 0.7496, 0.3191], ["Bi", "1a", 0.5975, 0.2137, 0.9991], ["Bi", "1a", 0.6787, 0.7162, 0.6656], ["Bi", "1a", 0.7429, 0.1468, 0.3222], ["Bi", "1a", 0.8096, 0.6212, 0.9772], ["Bi", "1a", 0.9036, 0.0599, 0.6654], ["Bi", "1a", 0.9375, 0.5533, 0.3202], ["Se", "1a", 0.4727, 0.3047, 0.6339], ["O", "1a", 0.0068, 0.8783, 0.8196], ["O", "1a", 0.0722, 0.5804, 0.816], ["O", "1a", 0.0883, 0.3988, 0.4189], ["O", "1a", 0.1357, 0.7681, 0.1738], ["O", "1a", 0.1605, 0.0331, 0.5096], ["O", "1a", 0.2257, 0.7324, 0.5079], ["O", "1a", 0.2671, 0.2491, 0.6884], ["O", "1a", 0.2891, 0.2733, 0.1692], ["O", "1a", 0.349, 0.6495, 0.9065], ["O", "1a", 0.4697, 0.6052, 0.154], ["O", "1a", 0.4694, 0.9471, 0.1637], ["O", "1a", 0.4985, 0.4522, 0.6872], ["O", "1a", 0.5518, 0.1386, 0.7086], ["O", "1a", 0.5748, 0.387, 0.4425], ["O", "1a", 0.5854, 0.9028, 0.4181], ["O", "1a", 0.6457, 0.2768, 0.1508], ["O", "1a", 0.7072, 0.8192, 0.8223], ["O", "1a", 0.7678, 0.518, 0.8181], ["O", "1a", 0.7994, 0.7849, 0.1483], ["O", "1a", 0.8477, 0.1564, 0.9055], ["O", "1a", 0.8627, 0.9763, 0.5076], ["O", "1a", 0.9225, 0.6751, 0.5075], ["O", "1a", 0.9592, 0.0896, 0.1767], ["O", "1a", 0.9791, 0.4582, 0.1481]], "relaxed_in": "r²SCAN", "starting_structure": "a guess, made by putting other elements into another crystal's structure, and relaxing or resizing it with learned potentials"}, "values": {"r²SCAN_gap_without_the_coupling_eV": 3.17, "r²SCAN_gap_with_the_coupling_eV": 2.83, "valence_top_at": "near k = (0, 0, 0.25)", "conduction_bottom_at": "near k = (0.5, 0.48, 0.48)", "valence_spin_splitting_meV": 49, "conduction_spin_splitting_meV": 3, "conduction_spin_splitting_coefficient_α_eV_Å": 0.12}, "ground_state": {"method": "r²SCAN", "program": "dft", "energy_above_hull_meV_per_atom": 0, "magnetic_order": "none"}, "notes_on_the_results": {"notes": ["Without the coupling, neither edge is a threefold level that lies clear of the other bands, so no split-off energy is given.", "Spins at the valence edge: the band's two branches lie 49 meV apart. The edge lies 0.182 Å⁻¹ from Γ, where time reversal makes them meet, and 40 meV higher than the band there. The mean of the two branches is higher at the edge too, and without the coupling the edge already lies 0.16 Å⁻¹ from Γ. So it has been moved by something besides the splitting, and no linear coefficient describes it. Close to Γ the band's branches part by 2αk, with α of 0.38 eV Å roughly along [1 2 −3], 0.21 roughly along [0 3 1], and 0.12 at right angles to both, which doesn't count as the edge's.", "Spins at the conduction edge: the band's two branches lie 3.5 meV apart. The edge lies 0.017 Å⁻¹ from the zone-boundary point k = (0.5, 0.5, 0.5), where time reversal makes them meet, and under 1 meV lower than the band there. Near that point they part by 2αk, with a linear coefficient α of 0.12 eV Å roughly along [2 3 3], under 0.05 roughly along [3 1 −2], and next to nothing at right angles to both. The spins mix Rashba's pattern with Dresselhaus's. Their component along any one axis makes up at most 86% of their squared length, with each direction of k weighted by its splitting squared. Rashba's pattern makes up 33% of the spins' squared length, with the same weights.", "The remaining notes are on the crystal's structure and ground state.", "The ground state's band edges weren't searched for again with spin–orbit coupling, so its gap with that may be too wide.", "Without spin–orbit coupling, a wide gap in r²SCAN of an oxide of Bi is typically within about 10% of the measured edge of absorption."]}, "run_times": {"this_property": ["r²SCAN+SOC single point with band energies (39 atoms, 3×3×3 k-mesh, with a search for the band edges over many further k-points): 6.0 min on 16 vCPUs (AMD EPYC)."]}}